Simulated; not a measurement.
{"formula": "AgIn5Se8", "space_group": "P-42m", "property": "point defect", "of": {"defect": "Sr on Ag's site"}, "method": {"name": "r²SCAN+rVV10 supercell at one k-point, searched from several starting structures in PBEsol, corrected for its size, and set against HSE06's band edges", "program": "VASP 6.6.1, with our DFT code for the band edges and the permittivity, and pydefect 0.10.1 for the correction"}, "notes": ["Charges from +1 to −1 were calculated, in a supercell of 56 atoms whose images lie 11.6 Å apart. There, at one mean-value k-point, away from Γ, VASP relaxed eleven defect structures with PBEsol, and then, with r²SCAN+rVV10, the best at each charge that the defect held. A relaxation stops, often at its first step in the second functional, once it is predicted to gain under 4 meV more in the first or 8 meV in the second, and that gain is counted. One that runs out of steps may have up to 50 meV left. The size correction (after Kumagai and Oba) uses a static permittivity of 10.4 to 11.5 by axis.", "Only the nearest neighbours are listed, so longer bonds may be left out.", "The remaining notes are on the crystal's structure and ground state.", "A real form can lie above another if it is made at high pressure or temperature. DFT can also misrank two forms, as r²SCAN puts rutile above anatase, and hcp Co above bcc.", "r²SCAN+rVV10 puts Cu's and Ag's filled d levels too high, so such a compound's gap is typically 0.6 to 1.1 eV too narrow, and can close."], "caution": "Some of these results are doubtful; see the notes after them.", "structure": {"cell": {"a": 5.799, "c": 11.761}, "sites": [["Ag", "1a", 0, 0, 0], ["In", "1b", 0.5, 0.5, 0.5], ["In", "4m", 0, 0.5, 0.2453], ["Se", "4n", 0.225, 0.225, 0.3883], ["Se", "4n", 0.2754, 0.2754, 0.8836]], "relaxed_in": "r²SCAN+rVV10", "starting_structure": "a measured one from the Crystallography Open Database"}, "values": {"host_band_gap_eV": 1.18, "stable_charges": [1, 0], "transition_levels": [{"charges": "+1/0", "above_valence_band_eV": 1.17, "below_conduction_band_eV": 0.02, "kind": "shallow donor"}], "formation_energy_with_fermi_level_at_valence_band_top_eV": {"+1": 0.48, "0": 1.65}, "formation_energy_with_fermi_level_in_mid_gap_eV": 1.07, "growth_for_these_energies": {"favours_the_defect": "most", "chemical_potentials_from_elements_at_0_K_eV": {"Sr": -4.39, "Ag": 0.0}, "in_equilibrium_with": ["elemental Ag", "solid AgIn₃Se₅ (structure by analogy)", "solid In₂Se₃ (structure by analogy)", "solid SrIn₂Se₄ from the Materials Project"]}}, "ground_state": {"method": "r²SCAN+rVV10", "program": "our DFT code", "energy_above_hull_meV_per_atom": 6, "magnetic_order": "none"}, "notes_on_the_results": {"notes": ["Aligned by the mean electrostatic potential, HSE06's valence-band top lies 0.36 eV below r²SCAN+rVV10's, and its conduction-band bottom 0.19 eV above r²SCAN+rVV10's, whose gap is 0.63 eV with the supercell's settings. Unless it is said below, a deep level stays put while those edges move, so its depth changes by that edge's shift.", "The level (+1/0) is shallow: no deeper state of its electron was found by a search that began in PBEsol, and a hydrogen-like model with a calculated band mass of 0.14 free-electron masses binds it by roughly 0.016 eV.", "At a charge of +1, it has 4 Se at 2.91 to 2.94 Å, where Ag had 4 Se at 2.64 Å.", "These energies put the crystal 2 meV per atom above its competing phases of other formulas, which is within the functional's error, so it is taken as level with them, which narrows the chemical potentials' range or fixes them.", "At a charge of −1 the extra electrons spread widely from each of the search's usual starting structures that settled in PBEsol, whose conduction band lies too low. So four distorted starting structures were relaxed again at a k-point where that band lies 0.53 eV higher. The lowest structure that kept those electrons localised gave no such state back at the usual k-point, with its atoms held. A DX centre isn't ruled out.", "The remaining notes are on the crystal's structure and ground state.", "The crystal lies 6 meV per atom above another structure of this formula, one built by analogy with a form of AgIn₅S₈, in space group F-43m."], "on_the_method": {"known_error": "Twenty donors' levels were 0.15 eV from measured ones on average, but the seven deeper than 0.1 eV were 0.4 off and the worst 1.4; formation energies were 0.5 eV off for Schottky and Frenkel pairs, nearly all in halides, and a like calculation of neutral oxygen vacancies was 0.8 eV off."}}, "run_times": {"this_property": ["Our DFT code, r²SCAN single point, 2 runs (14 atoms): 17 s (32 k-points) and 29 s (100 k-points) on 4 vCPUs (AMD EPYC).", "Our DFT code, r²SCAN single point with band energies (14 atoms, 64 k-points, bands at 59 k-points): 21 s on 16 vCPUs (AMD EPYC).", "Our DFT code, r²SCAN single point with band energies (14 atoms, 64 k-points, bands at 14 k-points): 31 s on 4 vCPUs (AMD EPYC).", "Our DFT code, HSE06 single point with band energies (14 atoms, 75 k-points, bands at 2 k-points): 4.1 min on 16 vCPUs (AMD EPYC).", "Our DFT code, r²SCAN single point with band energies (14 atoms, 75 k-points, bands at 4 k-points): 15 s on 4 vCPUs (AMD EPYC).", "Our DFT code, r²SCAN DFPT Γ-point phonons, permittivity and Born charges with their ground state (14 atoms, 100 k-points, 405-point k-mesh for the density and further k-points of its own for the field's response): 4.1 min on 16 vCPUs (AMD EPYC).", "pydefect, finite-size charge corrections, 10 runs: 2 to 3 s each on 4 vCPUs (AMD EPYC), summing to 21 s.", "Its runs, timed or not, include those on the perfect crystal, and any on an element, but not those behind its hull of competing phases."]}}